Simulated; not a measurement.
{"formula": "RaFe2Se3", "space_group": "Pm", "property": "relaxed structure and formation energy", "method": {"name": "r²SCAN+rVV10", "program": "dft", "known_error": "On compounds with a large volume per atom in our tests, it missed measured formation enthalpies by 0.06 eV per atom and volumes by 1.7% on average."}, "notes": ["DFT took every step of the relaxation. No distortion of lower symmetry was looked for, except any that an order of spins or orbitals brings, so the crystal may be unstable against one.", "The values with spin–orbit coupling rest on a further run, with no atom moved and the spins started along c. All the others leave it out.", "The hull is built from a list of measured and predicted phases of these elements, in the same method. Most of those were relaxed by a learned potential and then loosely by DFT, which in a few left the potential's cell as it was.", "In our tests the cohesive energies of 22 transition metals missed by 0.4 eV per atom on average, and a compound carries its elements' errors in proportion.", "A label such as Ra1 counts that element's sites, in the structure's order.", "The crystal's structure is within 0.1 Å of space group Amm2.", "The formation energy is relative to bcc Ra, ferromagnetic bcc Fe and trigonal Se.", "Nearly all the compounds of Ra from which the hull is built are copies of like elements' compounds, so a missing competing phase is likelier than usual.", "Radium has no stable isotope, so this crystal is radioactive.", "Its gap is called direct or indirect in the zone of the magnetic cell, which is twice as large as the crystal's primitive cell and folds its bands.", "r²SCAN's large moments can open a gap in a chalcogenide or pnictide of Fe, Co or Ni that is really a metal, as FeSe is, though a real gap may also be over twice as wide.", "r²SCAN+rVV10 can choose the wrong magnetic order, or give one to a crystal that really has none."], "values": {"formation_energy_eV_per_atom": -1.076, "energy_above_hull_meV_per_atom": 0, "cohesive_energy_eV_per_atom": 4.35, "band_gap_eV": 0.96, "gap_is_direct": false, "least_direct_gap_eV": 1.02, "density_g_per_cm3": 6.24, "volume_Å3_per_atom": 25.47, "magnetic_order": "antiferromagnetic", "kind_of_order_is_decided_in_this_method": true, "net_moment_μB_per_formula_unit": 0.0, "formation_energy_with_spin_orbit_eV_per_atom": -1.074, "band_gap_with_spin_orbit_eV": 0.94, "dimensions_of_bonding": 3, "is_polar": true, "nearest_neighbours_Å": {"Fe–Se": 2.39, "Ra–Se": 3.44}, "neighbours": {"Ra1": "10 Se (8 at 3.46 to 3.63 and 2 at 4.15 to 4.17 Å) and 8 Fe at 4.17 to 4.27 Å [2 more Se at 4.62 to 4.66 Å]", "Ra2": "10 Se (8 at 3.44 to 3.60 and 2 at 4.11 to 4.13 Å) [2 more Se at 4.67 to 4.68 Å]", "Fe1 and Fe2": "4 Se at 2.39 to 2.48 Å and 3 Fe at 2.58 to 2.91 Å [FeSe₄ tetrahedron, angles 102 to 116°]", "Se1, Se2, Se4 and Se6": "2 Fe at 2.39 to 2.42 Å (65 to 74° apart) and 4 Ra (3 at 3.44 to 3.60 and 1 at 4.11 to 4.17 Å)", "Se3": "4 Fe at 2.48 Å and 2 Ra at 3.47 Å", "Se5": "4 Fe at 2.44 Å and 2 Ra at 3.63 Å"}, "lowest_mixture_of_other_formulas": [{"formula": "RaFe2Se4", "space_group": "I4/m", "share_of_atoms": 0.778, "formation_energy_eV_per_atom": -1.011, "structure_is_by_analogy": true}, {"formula": "RaSe", "space_group": "Fm-3m", "share_of_atoms": 0.111, "formation_energy_eV_per_atom": -2.251, "structure_is_by_analogy": true}, {"formula": "Fe", "share_of_atoms": 0.111}], "energy_above_that_mixture_meV_per_atom": -40}, "structure": {"cell": {"a": 7.597, "b": 5.484, "c": 7.608, "beta": 105.38}, "sites": [["Ra", "1a", 0, 0, 0], ["Ra", "1b", 0.366, 0.5, 0.633], ["Fe", "2c", 0.5401, 0.2351, 0.1758], ["Fe", "2c", 0.8215, 0.2349, 0.459], ["Se", "1a", 0.0925, 0, 0.4866], ["Se", "1a", 0.5158, 0, 0.9057], ["Se", "1a", 0.5408, 0, 0.4548], ["Se", "1b", 0.2794, 0.5, 0.144], ["Se", "1b", 0.8032, 0.5, 0.1967], ["Se", "1b", 0.8522, 0.5, 0.719]], "relaxed_in": "r²SCAN+rVV10", "before_relaxation": {"source": "a calculated one, made by putting other elements into a structure from the Materials Project or the Crystallography Open Database, with its cell estimated from like compounds, by learned potentials and a fit to DFT's volumes", "space_group": "Cmcm", "cell": {"a": 9.516, "b": 11.589, "c": 5.537}, "sites": [["Ra", "4c", 0, 0.1822, 0.25], ["Fe", "8e", 0.3639, 0, 0], ["Se", "4c", 0, 0.6362, 0.25], ["Se", "8g", 0.2113, 0.8802, 0.25]]}}, "notes_on_the_results": {"notes": ["The crystal's relaxation began in space group Cmcm with 12 atoms in the primitive cell, and didn't keep that symmetry.", "Through its 10 Se, each Ra shares faces with 4 Ra, edges with 4 Ra and 8 Fe, and corners with 4 Ra and 8 Fe. Through its 4 Se, each Fe shares edges with 4 Ra and 3 Fe, and corners with 4 Ra and 2 Fe (Fe–Se–Fe 95 to 106°).", "No other structure of this formula was found to lie lower."]}, "run_times": {"relaxation_and_ground_state": ["r²SCAN+rVV10 single point, 2 runs (12 atoms): 1.7 min (180 k-points, light settings) and 1.9 min (32 k-points, spin-polarised) on 4 vCPUs (Intel Xeon).", "r²SCAN+rVV10 single point, 28 runs (spin-polarised): from 17 s (12 atoms, 180 k-points, light settings) to 3.9 min (24 atoms, 126 k-points, light settings) on 16 vCPUs, summing to 41 min.", "r²SCAN+rVV10 relaxation, 10 runs: from 63 s (12 atoms, 144 k-points, 2 steps) to 33 min (24 atoms, 64 k-points, spin-polarised, 22 steps) on 16 vCPUs, summing to 92 min.", "r²SCAN+rVV10 single point with band energies, 3 runs (24 atoms, spin-polarised): from 69 s (24 k-points, bands at 11 k-points) to 14 min (64 k-points, bands at 90 k-points) on 16 vCPUs, summing to 20 min.", "r²SCAN+rVV10+SOC single point with band energies (24 atoms, 24 k-points, bands at 11 k-points): 18 min on 16 vCPUs (AMD EPYC).", "Together these used 46 vCPU-hours."]}}